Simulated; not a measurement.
{"material": "amorphous SiO₂/largely crystalline HfO₂ with an oxide layer of 50% In and 50% U", "family": "dipole layers between amorphous silica and largely crystalline hafnia", "design": {"dopant": "U", "codopant": "In", "share": 50}, "added_cations_1e14_per_cm2": {"In": 3.63, "U": 3.63}, "method": "Learned potentials made this structure. NEP89 quenched the two films, and PET-MAD relaxed them, and then, with every mass set to 25 u, melted the middle of the stack at 5000 K, held it at 3200 K for 4.5 ps, cooled it to 1400 K in 9 ps and then to 100 K, and relaxed it. r²SCAN at 500 eV (PAW, Γ point, dipole correction) then relaxed it for up to 12 steps, towards 0.12 eV/Å. Atoms tagged 0 stayed where the potentials put them, and those tagged 2 moved as one body. The undoped stacks' and crystalline oxides' values were calculated beforehand in the DFT code, with the same PAW files. A threshold shift is the vacuum step of a blank, which is the same stack with a layer of HfO₂, less this stack's.", "check_against_measurements": "This method missed its check: for six elements, differences between mean shifts were 0.32 V off, where 0.25 was allowed and predicting no change gives 0.44. That supports a large change's direction, and not its size. The other quantities are unchecked. No measured shift was compared for In. No measured shift was compared for U.", "limits": "There is no silicon channel, gate metal or fixed charge, and the layer was put at the interface by hand. The potentials have no explicit long-range electrostatics. PET-MAD's energies favour large dipoles more than r²SCAN's do, so it probably exaggerates differences between layers. The slab's free faces can set its gap. The melt's height is fixed by an assumed volume for each oxide, which the added thickness mostly repeats.", "note": "This is one small glass. Its step scatters from glass to glass by 0.6 to 1.2 V, depending on the layer, so only the mean of many is a prediction. A state's shares are as the DFT code divides it among the atoms, and another division would give other shares.", "zero_of_the_shifts": "The blank only adds HfO₂ to HfO₂, which should shift nothing, yet its vacuum step lies 0.26 ± 0.05 V from that of the stack with no layer, for an unknown cause. So the zero of these shifts is unsure by about that much, and those from the blank were mostly more negative than the measured ones. This layer's mean shift is negative from the blank and positive from the stack with no layer, so the calculation doesn't show which way it moves a threshold.", "threshold_shift_of_all_cells_V": {"mean": -0.14, "standard_error": 0.062, "cells": 125, "mean_from_the_stack_with_no_layer": 0.115}, "r2SCAN": {"vacuum_step_hafnia_less_silica_eV": -1.856, "slab_gap_eV": 1.653, "highest_filled_state_shares": {"Si": 0.0, "O": 0.92, "Hf": 0.06, "U": 0.01, "In": 0.0}, "lowest_empty_state_shares": {"Si": 0.0, "O": 0.11, "Hf": 0.01, "U": 0.89, "In": 0.0}, "threshold_shift_V": 0.316, "largest_force_left_eV_per_angstrom": 0.092, "dopants": {"In": {"effective_coordination_number": 4.96, "oxygen_bond_angstrom": 2.133, "share_of_its_oxygens_on_Si": 0.24, "share_of_its_oxygens_on_Hf": 0.86}, "U": {"effective_coordination_number": 4.27, "oxygen_bond_angstrom": 2.004, "share_of_its_oxygens_on_Si": 0.1, "share_of_its_oxygens_on_Hf": 0.7}}, "Si_O_Si_bridges": 43, "oxygens_on_one_Si": 10, "O_O_bonds": 0}, "structure_from_the_learned_potentials": {"cell_angstrom": [10.5, 10.5, 30.0], "elements": "Si O Si O O O O Si Si Si O Si Si O O O O O Si O O O Si Si O O Si O O Si Si O Si O O O O O Si O O Si O O O O O Si Si O O O O Si Si O O O O O O Si Si O O O O Si O Si O O O Hf Hf O Hf Hf O Hf Hf O O O O O O O O O Hf Hf Hf O O O O O O O Hf Hf Hf Hf O O O O Hf O O O Hf O O Hf O O O O O Hf O O O O O Hf O O O O Hf O Hf Hf Hf Hf O O O O O Hf U In O O O U O U O O O O O In In O O O O O O In U O O O", "tags": "11111001000011011001110101010110000100111000010100101100000111001011101122211121121121111122211112121112121211111212221211212212111211111211122111111111111111111111111111", "positions_angstrom": [[6.341, 6.911, 9.675], [10.174, 8.631, 13.181], [4.891, 8.077, 14.332], [3.679, 4.299, 14.868], [7.255, 0.399, 9.855], [4.228, 0.771, 6.045], [3.615, 0.023, 8.4], [10.097, 6.268, 10.114], [8.544, 1.323, 6.161], [1.654, 8.799, 6.666], [7.317, 7.693, 6.142], [6.32, 3.353, 6.197], [8.738, 3.569, 10.643], [7.403, 3.154, 9.903], [10.498, 6.438, 8.586], [9.513, 7.628, 10.74], [9.042, 5.068, 10.17], [3.289, 8.769, 6.496], [4.272, 9.977, 7.015], [6.612, 8.448, 10.057], [9.95, 2.57, 10.229], [6.545, 6.076, 11.078], [1.027, 1.058, 5.877], [5.952, 3.028, 9.248], [3.034, 5.487, 8.062], [5.065, 2.091, 10.203], [7.544, 6.204, 6.785], [8.199, 6.934, 12.914], [8.376, 9.32, 8.025], [5.053, 1.51, 11.751], [6.652, 6.498, 12.654], [3.107, 3.1, 7.171], [0.102, 6.146, 7.007], [7.594, 2.522, 5.613], [7.888, 10.376, 5.745], [4.224, 9.521, 14.528], [9.104, 5.886, 6.478], [1.35, 9.315, 8.207], [1.772, 4.487, 10.724], [9.784, 0.021, 9.94], [0.895, 5.832, 10.952], [2.081, 4.222, 7.707], [1.308, 1.248, 7.482], [0.946, 4.78, 6.699], [2.177, 1.953, 5.098], [1.462, 3.598, 12.056], [8.712, 1.345, 7.806], [6.813, 9.774, 10.948], [7.343, 9.203, 6.746], [6.665, 4.953, 6.205], [5.582, 10.456, 11.703], [1.139, 9.95, 5.618], [3.523, 1.478, 12.251], [4.043, 5.478, 9.324], [8.544, 0.18, 8.93], [5.803, 9.532, 7.137], [6.145, 2.661, 7.676], [0.892, 7.412, 6.357], [7.179, 6.339, 8.364], [8.66, 3.549, 12.261], [1.525, 3.837, 9.221], [0.15, 1.169, 10.707], [2.012, 0.276, 8.594], [4.918, 3.121, 5.36], [3.315, 5.007, 10.707], [10.025, 1.533, 5.516], [1.631, 0.876, 10.053], [9.011, 8.142, 12.191], [5.26, 4.468, 9.121], [3.613, 2.255, 5.871], [4.747, 6.921, 9.356], [8.043, 9.446, 11.968], [2.074, 9.597, 23.053], [9.08, 7.925, 24.183], [0.341, 5.489, 22.575], [4.405, 0.573, 17.647], [9.05, 2.619, 21.967], [10.274, 2.987, 13.463], [9.089, 4.499, 23.08], [5.19, 5.552, 15.6], [5.544, 7.99, 20.384], [7.33, 6.68, 24.311], [7.312, 3.603, 21.495], [7.346, 1.119, 21.69], [5.578, 1.533, 23.757], [5.475, 10.022, 19.93], [0.616, 8.506, 20.213], [3.998, 5.992, 20.568], [5.592, 4.246, 18.626], [6.119, 7.348, 18.584], [3.821, 0.198, 23.59], [7.322, 0.197, 23.602], [5.577, 7.934, 24.176], [0.822, 5.637, 15.982], [3.838, 3.595, 21.572], [1.047, 0.156, 14.676], [1.855, 10.428, 18.524], [3.832, 9.12, 24.893], [7.232, 9.776, 17.757], [9.08, 1.529, 23.773], [3.681, 0.367, 19.623], [5.567, 2.43, 17.56], [7.359, 8.04, 16.991], [3.841, 5.492, 22.573], [2.031, 4.988, 19.326], [2.079, 1.533, 23.755], [1.309, 3.119, 14.736], [2.069, 7.026, 22.376], [3.777, 3.985, 19.505], [3.719, 0.952, 21.741], [9.321, 10.063, 19.613], [8.985, 1.776, 14.446], [2.064, 2.577, 22.048], [5.591, 4.506, 23.07], [3.475, 3.05, 17.678], [0.32, 0.195, 23.6], [5.571, 7.025, 22.371], [3.83, 6.678, 24.314], [9.503, 2.497, 19.89], [0.326, 9.115, 24.902], [0.772, 3.403, 17.612], [7.384, 0.205, 19.491], [7.32, 9.118, 24.902], [9.176, 4.9, 18.174], [2.09, 4.503, 23.072], [0.331, 6.674, 24.32], [3.753, 5.561, 17.052], [7.345, 5.49, 22.573], [0.366, 3.655, 21.544], [0.027, 1.194, 12.328], [3.964, 6.786, 14.528], [5.579, 9.598, 23.041], [9.292, 5.576, 16.206], [0.103, 6.004, 20.592], [0.116, 4.178, 19.375], [9.123, 7.964, 20.533], [5.639, 2.535, 21.913], [2.076, 7.929, 24.182], [5.931, 7.762, 15.588], [10.1, 10.14, 16.918], [0.354, 1.123, 21.797], [9.083, 7.022, 22.375], [9.074, 9.593, 23.056], [2.094, 7.094, 20.188], [2.221, 4.291, 16.48], [7.223, 3.326, 14.037], [1.365, 7.192, 18.205], [7.23, 5.839, 16.626], [6.069, 3.423, 15.865], [3.003, 10.493, 15.991], [2.259, 8.86, 16.437], [9.701, 10.264, 14.467], [8.012, 9.715, 14.808], [3.538, 1.601, 15.308], [7.372, 8.857, 20.788], [5.888, 2.435, 12.778], [8.921, 7.591, 18.591], [0.402, 0.922, 19.655], [7.216, 5.45, 18.78], [7.468, 6.214, 20.666], [9.096, 4.34, 14.69], [4.928, 2.133, 19.851], [5.727, 7.826, 12.936], [9.297, 7.62, 16.15], [6.299, 5.32, 13.723], [3.061, 2.954, 13.467], [0.292, 8.667, 17.79], [7.194, 1.85, 18.395], [2.185, 2.214, 20.004], [3.487, 8.6, 20.105]]}, "structure_after_r2SCAN": {"cell_angstrom": [10.5, 10.5, 30.0], "elements": "Si O Si O O O O Si Si Si O Si Si O O O O O Si O O O Si Si O O Si O O Si Si O Si O O O O O Si O O Si O O O O O Si Si O O O O Si Si O O O O O O Si Si O O O O Si O Si O O O Hf Hf O Hf Hf O Hf Hf O O O O O O O O O Hf Hf Hf O O O O O O O Hf Hf Hf Hf O O O O Hf O O O Hf O O Hf O O O O O Hf O O O O O Hf O O O O Hf O Hf Hf Hf Hf O O O O O Hf U In O O O U O U O O O O O In In O O O O O O In U O O O", "tags": "11111001000011011001110101010110000100111000010100101100000111001011101122211121121121111122211112121112121211111212221211212212111211111211122111111111111111111111111111", "positions_angstrom": [[6.353, 6.905, 9.66], [10.237, 8.639, 13.079], [4.954, 7.983, 14.249], [3.863, 4.216, 14.755], [7.277, 0.399, 9.882], [4.228, 0.771, 6.045], [3.615, 0.023, 8.4], [10.087, 6.233, 10.1], [8.544, 1.323, 6.161], [1.654, 8.799, 6.666], [7.317, 7.693, 6.142], [6.32, 3.353, 6.197], [8.742, 3.502, 10.59], [7.362, 3.126, 9.926], [10.498, 6.438, 8.586], [9.47, 7.588, 10.697], [9.064, 5.004, 10.152], [3.289, 8.769, 6.496], [4.272, 9.977, 7.015], [6.636, 8.435, 10.047], [9.948, 2.51, 10.164], [6.626, 6.03, 11.018], [1.027, 1.058, 5.877], [5.928, 3.007, 9.235], [3.034, 5.487, 8.062], [5.037, 2.01, 10.123], [7.544, 6.204, 6.785], [8.239, 6.922, 12.907], [8.376, 9.32, 8.025], [4.985, 1.418, 11.653], [6.712, 6.442, 12.585], [3.107, 3.1, 7.171], [0.102, 6.146, 7.007], [7.594, 2.522, 5.613], [7.888, 10.376, 5.745], [4.35, 9.459, 14.447], [9.104, 5.886, 6.478], [1.35, 9.315, 8.207], [1.772, 4.496, 10.704], [9.797, -0.037, 9.911], [0.881, 5.825, 10.958], [2.081, 4.222, 7.707], [1.308, 1.248, 7.482], [0.946, 4.78, 6.699], [2.177, 1.953, 5.098], [1.49, 3.564, 12.009], [8.712, 1.345, 7.806], [6.831, 9.75, 10.942], [7.343, 9.203, 6.746], [6.665, 4.953, 6.205], [5.587, 10.403, 11.694], [1.139, 9.95, 5.618], [3.448, 1.349, 12.125], [4.042, 5.48, 9.322], [8.544, 0.18, 8.93], [5.803, 9.532, 7.137], [6.145, 2.661, 7.676], [0.892, 7.412, 6.357], [7.179, 6.339, 8.364], [8.683, 3.396, 12.207], [1.518, 3.841, 9.215], [0.156, 1.119, 10.656], [2.012, 0.276, 8.594], [4.918, 3.121, 5.36], [3.309, 5.02, 10.709], [10.025, 1.533, 5.516], [1.643, 0.875, 10.042], [9.026, 8.125, 12.147], [5.241, 4.448, 9.142], [3.613, 2.255, 5.871], [4.754, 6.916, 9.378], [8.049, 9.424, 11.983], [2.362, 9.436, 22.771], [9.368, 7.765, 23.901], [0.628, 5.328, 22.293], [4.614, 0.401, 17.379], [9.323, 2.461, 21.712], [10.398, 2.884, 13.379], [9.377, 4.339, 22.798], [5.362, 5.498, 15.532], [5.75, 7.882, 20.097], [7.618, 6.52, 24.029], [7.582, 3.437, 21.24], [7.614, 0.963, 21.416], [5.866, 1.373, 23.475], [5.71, 9.917, 19.718], [0.875, 8.35, 19.878], [4.275, 5.9, 20.27], [5.966, 4.093, 18.347], [6.339, 7.229, 18.343], [4.109, 0.038, 23.308], [7.61, 0.037, 23.32], [5.865, 7.774, 23.894], [1.083, 5.415, 15.944], [4.109, 3.477, 21.241], [1.11, 0.232, 14.588], [2.08, 10.286, 18.127], [4.12, 8.96, 24.611], [7.427, 9.6, 17.604], [9.368, 1.369, 23.491], [3.918, 0.235, 19.35], [5.868, 2.244, 17.34], [7.658, 8.021, 16.611], [4.128, 5.332, 22.291], [2.277, 4.762, 19.064], [2.367, 1.373, 23.473], [1.473, 3.006, 14.609], [2.357, 6.866, 22.094], [4.144, 3.96, 19.186], [4.068, 0.85, 21.488], [9.57, 9.904, 19.428], [9.045, 1.62, 14.365], [2.357, 2.4, 21.757], [5.878, 4.346, 22.788], [3.734, 2.845, 17.489], [0.607, 0.035, 23.318], [5.858, 6.865, 22.089], [4.118, 6.518, 24.032], [9.728, 2.342, 19.644], [0.614, 8.955, 24.62], [1.042, 3.048, 17.49], [7.634, 0.056, 19.293], [7.607, 8.958, 24.62], [9.446, 4.748, 17.898], [2.377, 4.343, 22.79], [0.618, 6.514, 24.038], [3.989, 5.332, 17.046], [7.633, 5.33, 22.291], [0.653, 3.493, 21.257], [0.051, 1.116, 12.27], [4.045, 6.696, 14.529], [5.867, 9.438, 22.759], [9.552, 5.483, 15.977], [0.405, 5.867, 20.317], [0.337, 4.019, 19.131], [9.35, 7.808, 20.271], [5.895, 2.376, 21.64], [2.364, 7.768, 23.9], [6.046, 7.66, 15.45], [10.202, 9.998, 16.781], [0.614, 0.961, 21.53], [9.371, 6.862, 22.093], [9.362, 9.432, 22.774], [2.358, 6.929, 19.893], [2.446, 4.024, 16.343], [7.268, 3.241, 13.841], [1.703, 7.063, 17.916], [7.518, 5.83, 16.358], [6.284, 3.348, 15.696], [3.085, 10.437, 15.828], [2.308, 8.757, 16.046], [9.791, 10.174, 14.453], [8.11, 9.478, 14.872], [3.67, 1.542, 15.163], [7.603, 8.684, 20.534], [5.7, 2.435, 12.72], [9.188, 7.455, 18.298], [0.628, 0.783, 19.349], [7.501, 5.413, 18.482], [7.859, 6.028, 20.391], [9.286, 4.23, 14.518], [5.187, 2.024, 19.528], [5.737, 7.732, 12.832], [9.679, 7.536, 15.874], [6.383, 5.238, 13.621], [3.243, 2.923, 13.3], [0.55, 8.505, 17.56], [7.499, 1.652, 18.109], [2.445, 1.861, 19.773], [3.691, 8.507, 19.824]]}, "run_times": ["melt and quench of 2 cells with the learned potential PET-MAD, 64 runs (170 atoms): 2,720 to 5,560 s each on 4 vCPUs (AMD EPYC, Intel Xeon).", "r²SCAN relaxation, 128 runs (170 atoms): 458 to 3,159 s each on 16 vCPUs (AMD EPYC, Intel Xeon).", "HSE06 single point, 4 runs (170 atoms): 828 to 1,350 s each on 16 vCPUs (AMD EPYC, Intel Xeon)."]}